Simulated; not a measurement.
{"material": "amorphous Dy₀.₉Si₀.₁O₁.₅₅ on GaN", "family": "amorphous insulators on GaN and silicon carbide", "design": {"channel": "GaN", "host": "Dy", "guest": "Si", "share": 0.1, "nitrogen": 0}, "what": "one cell of amorphous Dy₀.₉Si₀.₁O₁.₅₅", "formula": "Dy36O62Si4", "method": "Quenched from the melt with the learned potential PET-MAD, which also gave the vibrations, and relaxed with its cell in r²SCAN (our DFT code). The gap with vibrations is from one snapshot, so its difference from the gap at rest is noisy. A gap is at Γ. It passes over one filled level for every 20 anions, and up to as many empty ones that are spread over fewer than ten atoms. The optical permittivity is from r²SCAN in VASP.", "check_against_measurements": {"summary": "Barriers for holes were compared with 18 photoemission values from three groups, mostly of simple oxides on GaN. A change of insulator within one group's values was 0.63 eV off, against 1.03 eV for predicting no change, but among the metal oxides alone it was hardly better than predicting no change. Barriers for electrons failed the same check (1.6 eV off, no better than no change), and oxynitrides, the interface's own dipole and the other properties are unchecked.", "properties": {"barrier for holes": {"bar": "missed, with an error in a change of 0.63 eV, where 0.5 was allowed and predicting no change gives 1.03", "least_change_taken_as_resolved": "0.65 eV"}}, "failed": {"barrier for electrons": "an error in a change of 1.63 eV, against a bar of 0.50 and 1.60 for predicting no change"}}, "known_limit": "Against 12 measured cases on GaN and SiC, ten of this method's conduction edges were within about 0.8 eV, as often high as low. MgO's was about 3 eV too low, and that of an oxide of Al and Ti 1.5 eV too high. So a change in the barrier for electrons between insulators was no better than predicting none. Where our DFT code holds a lanthanide's 4f shell in the core, it uses pslibrary's PAW files with an added f projector. That projector was set by agreement with VASP, so a repeat in VASP isn't wholly independent.", "caveats": ["The learned potential treated Dy as Y. DFT has Dy with its 4f shell in the core, so the edges leave out any 4f levels.", "By our own rule, a cell is partly crystallised if its cations' strongest Bragg peak is over half a perfect crystal's. Glassy ones have 0.15 to 0.4 of it, and some lie between.", "The hybrid's gaps of these glasses can miss those of real films by about 2 eV either way. Silica's is 9.9 eV against a measured 8.9 (Afanas'ev and Stesmans, 2000), and MgO's barriers on GaN are 2.3 eV for holes and 0.1 for electrons, against a measured 1.2 and 2.8 (Supardan and colleagues, 2019)."], "quench_ps": 13.8, "partly_crystallised": false, "density_g_cm3": 7.592, "optical_permittivity_zz": 3.661, "gap_ev": {"r2scan": 3.92, "hse06": 4.935, "dielectric_dependent_pbe0": 5.876, "dielectric_dependent_pbe0_with_vibrations": 5.441}, "cations": {"Dy": {"anions_around": 6.139, "median_bond_angstrom": 2.283}, "Si": {"anions_around": 4.0, "median_bond_angstrom": 1.644}}, "largest_force_left_ev_angstrom": 0.042, "structure_from_learned_potential": {"lattice_angstrom": [[11.539, 0.0, 0.0], [0.0, 11.539, 0.0], [0.0, 0.0, 11.539]], "sites_fractional": [["Dy", 0.7428, 0.027, 0.6117], ["Dy", 0.8841, 0.7418, 0.0821], ["O", 0.5543, 0.1095, 0.1999], ["Dy", 0.8573, 0.0838, 0.8888], ["Dy", 0.0839, 0.401, 0.5106], ["O", 0.3248, 0.4995, 0.8247], ["O", 0.6655, 0.9332, 0.4437], ["Dy", 0.5568, 0.0921, 0.3968], ["O", 0.8168, 0.8972, 0.9766], ["O", 0.347, 0.1231, 0.3458], ["Dy", 0.1773, 0.8013, 0.1257], ["O", 0.6903, 0.5207, 0.4142], ["O", 0.5491, 0.6308, 0.158], ["Dy", 0.0465, 0.6688, 0.607], ["Dy", 0.8544, 0.5942, 0.3452], ["Dy", 0.6205, 0.5631, 0.9848], ["Dy", 0.5068, 0.0637, 0.7931], ["Si", 0.6469, 0.5129, 0.5472], ["O", 0.6296, 0.892, 0.6862], ["O", 0.9412, 0.7364, 0.4365], ["Dy", 0.3835, 0.5281, 0.1477], ["O", 0.7102, 0.1706, 0.0043], ["O", 0.518, 0.2712, 0.7813], ["O", 0.9033, 0.7168, 0.7341], ["O", 0.3002, 0.928, 0.0682], ["Si", 0.2657, 0.2002, 0.6256], ["O", 0.72, 0.4032, 0.6026], ["O", 0.9586, 0.1854, 0.7698], ["Dy", 0.2745, 0.8481, 0.6902], ["O", 0.7805, 0.6554, 0.9367], ["Dy", 0.3786, 0.3201, 0.8942], ["Dy", 0.0452, 0.3446, 0.8095], ["O", 0.4114, 0.7274, 0.6079], ["Dy", 0.6747, 0.0008, 0.0923], ["Dy", 0.2209, 0.0637, 0.9107], ["O", 0.366, 0.9255, 0.834], ["O", 0.3259, 0.3357, 0.1781], ["O", 0.1728, 0.5586, 0.5039], ["O", 0.5118, 0.7432, 0.3609], ["Dy", 0.5523, 0.2758, 0.5963], ["Dy", 0.7078, 0.816, 0.8389], ["O", 0.1238, 0.0451, 0.3295], ["O", 0.1864, 0.1242, 0.1084], ["O", 0.9273, 0.4335, 0.4192], ["Dy", 0.3132, 0.6703, 0.4354], ["O", 0.8694, 0.3953, 0.8649], ["O", 0.1934, 0.2618, 0.9111], ["O", 0.3538, 0.2856, 0.5589], ["O", 0.1546, 0.7222, 0.7658], ["O", 0.9004, 0.5752, 0.1684], ["Dy", 0.0261, 0.0689, 0.6412], ["O", 0.1391, 0.2639, 0.6446], ["Dy", 0.8841, 0.4081, 0.0752], ["Dy", 0.007, 0.8468, 0.8398], ["O", 0.0316, 0.0053, 0.9677], ["O", 0.9772, 0.2443, 0.1045], ["Dy", 0.6942, 0.3091, 0.8535], ["O", 0.5111, 0.4797, 0.5677], ["O", 0.4067, 0.141, 0.9689], ["Dy", 0.8211, 0.5475, 0.7594], ["O", 0.2961, 0.6675, 0.0443], ["O", 0.5164, 0.0887, 0.5891], ["O", 0.2234, 0.7677, 0.3014], ["O", 0.8205, 0.0214, 0.2146], ["O", 0.7698, 0.3363, 0.2263], ["O", 0.7046, 0.1337, 0.7651], ["O", 0.0793, 0.4551, 0.9849], ["Dy", 0.8257, 0.9026, 0.3542], ["Dy", 0.086, 0.8634, 0.3898], ["Dy", 0.0061, 0.0613, 0.1526], ["Si", 0.5839, 0.744, 0.239], ["O", 0.1748, 0.2678, 0.3874], ["O", 0.7069, 0.4047, 0.0212], ["O", 0.729, 0.7479, 0.2588], ["O", 0.7125, 0.172, 0.4905], ["O", 0.881, 0.9639, 0.7438], ["O", 0.1768, 0.8004, 0.5365], ["O", 0.0016, 0.8571, 0.21], ["O", 0.0525, 0.7333, 0.9926], ["O", 0.5876, 0.9411, 0.9279], ["Dy", 0.4715, 0.5786, 0.7348], ["Dy", 0.4424, 0.8302, 0.9821], ["Dy", 0.58, 0.7887, 0.5388], ["Dy", 0.7647, 0.33, 0.407], ["O", 0.3146, 0.145, 0.7426], ["O", 0.5522, 0.8549, 0.1553], ["O", 0.9265, 0.9887, 0.4967], ["O", 0.4827, 0.4192, 0.0271], ["O", 0.6727, 0.6355, 0.6148], ["O", 0.5343, 0.7022, 0.8727], ["Dy", 0.6169, 0.2882, 0.1392], ["Dy", 0.3658, 0.0911, 0.1473], ["O", 0.5489, 0.2887, 0.3794], ["O", 0.3612, 0.5236, 0.3299], ["Dy", 0.1543, 0.3056, 0.0921], ["Si", 0.2129, 0.1314, 0.3927], ["Dy", 0.3669, 0.3426, 0.3685], ["Dy", 0.1789, 0.5975, 0.9099], ["O", 0.2174, 0.0934, 0.5342], ["O", 0.6309, 0.4914, 0.8075], ["O", 0.0047, 0.4876, 0.6765], ["O", 0.1335, 0.9658, 0.7515]]}, "structure_after_r2scan": {"lattice_angstrom": [[11.423, 0.063, -0.104], [0.063, 11.588, -0.002], [-0.104, -0.002, 11.491]], "sites_fractional": [["Dy", 0.7405, 0.0262, 0.612], ["Dy", 0.8818, 0.7434, 0.0812], ["O", 0.5615, 0.1177, 0.202], ["Dy", 0.8597, 0.0801, 0.8903], ["Dy", 0.0851, 0.3988, 0.5129], ["O", 0.3235, 0.4942, 0.83], ["O", 0.6658, 0.933, 0.4444], ["Dy", 0.5593, 0.096, 0.3975], ["O", 0.8191, 0.8952, 0.97], ["O", 0.3518, 0.1214, 0.3443], ["Dy", 0.1726, 0.7977, 0.1223], ["O", 0.6859, 0.5231, 0.4166], ["O", 0.5365, 0.66, 0.139], ["Dy", 0.0475, 0.6669, 0.6041], ["Dy", 0.8497, 0.5924, 0.3433], ["Dy", 0.6195, 0.5612, 0.9832], ["Dy", 0.508, 0.0622, 0.7952], ["Si", 0.6442, 0.5131, 0.5499], ["O", 0.6255, 0.8935, 0.6855], ["O", 0.9389, 0.7342, 0.4326], ["Dy", 0.3813, 0.5344, 0.1501], ["O", 0.7107, 0.1696, 0.0017], ["O", 0.5172, 0.2697, 0.7868], ["O", 0.9056, 0.7164, 0.7315], ["O", 0.2925, 0.9211, 0.0589], ["Si", 0.2669, 0.1971, 0.6268], ["O", 0.7188, 0.4026, 0.6053], ["O", 0.957, 0.1853, 0.7736], ["Dy", 0.2755, 0.8483, 0.6899], ["O", 0.7791, 0.6525, 0.9333], ["Dy", 0.3814, 0.3177, 0.903], ["Dy", 0.0475, 0.3417, 0.8109], ["O", 0.4126, 0.7272, 0.6067], ["Dy", 0.6749, 0.0053, 0.0925], ["Dy", 0.2244, 0.0603, 0.9132], ["O", 0.3683, 0.9243, 0.8354], ["O", 0.3167, 0.356, 0.1827], ["O", 0.1762, 0.5534, 0.5012], ["O", 0.5086, 0.7493, 0.3582], ["Dy", 0.5502, 0.2769, 0.6002], ["Dy", 0.7022, 0.8123, 0.8383], ["O", 0.1286, 0.041, 0.3281], ["O", 0.1967, 0.1223, 0.1134], ["O", 0.9253, 0.4369, 0.4229], ["Dy", 0.3139, 0.6694, 0.4365], ["O", 0.8727, 0.399, 0.8634], ["O", 0.1967, 0.2572, 0.9135], ["O", 0.3519, 0.2867, 0.5629], ["O", 0.1575, 0.7233, 0.7644], ["O", 0.8965, 0.576, 0.1673], ["Dy", 0.0259, 0.07, 0.6414], ["O", 0.137, 0.2579, 0.6454], ["Dy", 0.8873, 0.4093, 0.0741], ["Dy", 0.0076, 0.8459, 0.8371], ["O", 0.0355, 0.0025, 0.9703], ["O", 0.9771, 0.2417, 0.1054], ["Dy", 0.7007, 0.3083, 0.8485], ["O", 0.5075, 0.4813, 0.5689], ["O", 0.412, 0.1365, 0.977], ["Dy", 0.8215, 0.5502, 0.7597], ["O", 0.289, 0.6656, 0.04], ["O", 0.5206, 0.0912, 0.5898], ["O", 0.2228, 0.7637, 0.2987], ["O", 0.8246, 0.0218, 0.2119], ["O", 0.7668, 0.348, 0.2269], ["O", 0.7037, 0.1302, 0.7662], ["O", 0.0793, 0.4507, 0.9861], ["Dy", 0.8256, 0.9036, 0.3529], ["Dy", 0.0851, 0.8622, 0.3889], ["Dy", 0.0122, 0.0604, 0.1543], ["Si", 0.5736, 0.762, 0.234], ["O", 0.1755, 0.2649, 0.3868], ["O", 0.71, 0.4017, 0.0143], ["O", 0.7206, 0.7607, 0.2469], ["O", 0.7187, 0.1713, 0.4897], ["O", 0.8847, 0.9667, 0.7392], ["O", 0.1772, 0.7945, 0.5351], ["O", 0.9997, 0.8549, 0.2079], ["O", 0.0469, 0.7283, 0.9894], ["O", 0.5878, 0.934, 0.9318], ["Dy", 0.4647, 0.5761, 0.7351], ["Dy", 0.4416, 0.8235, 0.9833], ["Dy", 0.5808, 0.7868, 0.5384], ["Dy", 0.761, 0.3325, 0.4085], ["O", 0.3177, 0.1418, 0.7448], ["O", 0.531, 0.8813, 0.165], ["O", 0.9332, 0.9845, 0.4926], ["O", 0.4866, 0.4207, 0.0383], ["O", 0.6737, 0.6343, 0.6184], ["O", 0.5323, 0.6999, 0.8682], ["Dy", 0.6178, 0.2896, 0.133], ["Dy", 0.3756, 0.0673, 0.1504], ["O", 0.5477, 0.2913, 0.39], ["O", 0.3763, 0.5281, 0.3334], ["Dy", 0.1566, 0.3019, 0.0937], ["Si", 0.2171, 0.1294, 0.3915], ["Dy", 0.3652, 0.3487, 0.3707], ["Dy", 0.1732, 0.5937, 0.907], ["O", 0.2225, 0.0909, 0.5334], ["O", 0.6265, 0.4895, 0.807], ["O", 0.0113, 0.488, 0.6791], ["O", 0.1341, 0.9651, 0.751]]}, "run_times": ["r²SCAN and HSE06 on the channel's crystal in our DFT code (4 atoms): 11 s on 16 vCPUs (Intel Xeon).", "melt, quench and vibrations of the glass with PET-MAD, 6 runs (102 atoms): 1,871 to 2,344 s each on 4 vCPUs (AMD EPYC, Intel Xeon).", "r²SCAN relaxation of the glass in our DFT code, 6 runs (102 atoms): 235 to 372 s each on 16 vCPUs (AMD EPYC, Intel Xeon).", "levels of the glass in our DFT code, once with HSE06 and twice with dielectric-dependent PBE0, 6 runs (102 atoms): 291 to 630 s each on 16 vCPUs (AMD EPYC, Intel Xeon).", "melt and quench of the insulator on the channel with PET-MAD, 10 runs (279 atoms): 554 to 1,797 s each on 16 vCPUs (AMD EPYC, Intel Xeon).", "r²SCAN relaxation of the stack in our DFT code, 10 runs (369 atoms): 335 to 1,043 s each on 16 vCPUs (Intel Xeon)."]}